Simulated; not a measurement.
{"formula": "ZnPd2PtO6", "space_group": "Cmmm", "property": "phonon spectrum", "method": {"name": "harmonic phonons by finite displacements in r²SCAN", "program": "The DFT code for the forces and phonopy 4.13 for the interpolation, with our own scripts for the force constants and sums", "known_error": "In our tests on crystals that r²SCAN makes metals without moments, the entropy at 298 K was typically 2% from the measured one and at worst 13% too low (13 crystals), the highest optical frequency at Γ, without any longitudinal shift, typically 4% and at worst 14% (14), and the zone's boundary wasn't tested."}, "notes": ["The force constants are from frozen waves at 9 distinct wavevectors, on a superlattice that is at least 12 Å across. The softest waves were calculated again with more k-points.", "The electrons are smeared by 0.15 eV, which weakens any anomaly that comes from the Fermi surface.", "The sums over the modes are given whether or not the crystal survives to each temperature, and leave out anharmonicity, thermal expansion and the electrons' part.", "The k-points can move a metal's low modes far: in our tests a denser mesh raised one by half in one metal, and made a large imaginary one real in another.", "An instability that the Fermi surface causes between the calculated wavevectors could be missed, as could a weak one to a uniform strain.", "The Debye temperature is that of a Debye spectrum with the same mean frequency, and can lie far from the usual one, which rests on the sound waves.", "The dispersion's lines are in the reciprocal axes of the conventional cell, and run from Γ up to the wave that doubles the primitive cell. A point with * is interpolated, which is least sure for the lowest branches, and can make a real mode imaginary.", "Wavevectors q are in the reciprocal axes of the conventional cell. After ≡ comes the shortest equivalent one.", "The values leave out spin–orbit coupling."], "caution": "Some of these results are doubtful; see the notes after them.", "structure": {"cell": {"a": 7.127, "b": 9.913, "c": 3.132}, "sites": [["Zn", "2a", 0, 0, 0], ["Pd", "4f", 0.25, 0.25, 0.5], ["Pt", "2b", 0.5, 0, 0], ["O", "4j", 0, 0.1492, 0.5], ["O", "8p", 0.2079, 0.3733, 0]], "relaxed_in": "r²SCAN", "starting_structure": "a calculated one from the Open Quantum Materials Database"}, "values": {"has_imaginary_modes": false, "highest_frequency_cm-1": 770, "optical_frequencies_at_gamma_cm-1": [97, 118, 122, 157, 158, 185, 230, 245, 271, 272, 285, 349, 367, 399, 464, 489, 500, 511, 515, 560, 577, 618, 630, 691, 706, 732, 736], "frequencies_at_zone_boundary_cm-1": {"q = (1, 0, 0) ≡ (0, 1, 0)": [39, 60, 97, 111, 125, 130, 141, 156, 177, 191, 199, 258, 308, 316, 345, 419, 426, 432, 438, 531, 551, 552, 555, 555, 559, 579, 665, 710, 725, 759], "q = (1/2, 1/2, 0)": [75, 87, 90, 92, 112, 133, 143, 145, 163, 191, 220, 266, 278, 317, 341, 383, 420, 437, 482, 494, 531, 543, 556, 572, 590, 624, 682, 702, 729, 750], "q = (1, 0, 1/2)": [80, 99, 124, 157, 161, 169, 197, 223, 230, 286, 288, 304, 306, 323, 349, 400, 453, 482, 504, 508, 510, 516, 521, 574, 585, 596, 638, 683, 720, 747], "q = (1/2, 1/2, 1/2)": [84, 113, 126, 129, 165, 171, 190, 222, 233, 246, 280, 307, 311, 369, 385, 414, 429, 453, 463, 498, 509, 521, 543, 559, 568, 602, 640, 659, 737, 755], "q = (0, 0, 1/2)": [87, 127, 127, 136, 159, 160, 192, 206, 223, 268, 286, 306, 307, 404, 404, 425, 425, 439, 442, 494, 500, 504, 525, 567, 574, 576, 628, 663, 734, 770]}, "dispersion_cm-1": {"(ζ, 0, 0)": {"ζ = 0": [0, 0, 0, 97, 118, 122, 157, 158, 185, 230, 245, 271, 272, 285, 349, 367, 399, 464, 489, 500, 511, 515, 560, 577, 618, 630, 691, 706, 732, 736], "ζ = 1/2*": [68, 72, 99, 107, 116, 118, 128, 152, 170, 191, 245, 249, 277, 315, 343, 390, 407, 448, 477, 499, 518, 531, 571, 590, 596, 605, 676, 716, 718, 751], "ζ = 1": [39, 60, 97, 111, 125, 130, 141, 156, 177, 191, 199, 258, 308, 316, 345, 419, 426, 432, 438, 531, 551, 552, 555, 555, 559, 579, 665, 710, 725, 759]}, "(0, ζ, 0)": {"ζ = 0": [0, 0, 0, 97, 118, 122, 157, 158, 185, 230, 245, 271, 272, 285, 349, 367, 399, 464, 489, 500, 511, 515, 560, 577, 618, 630, 691, 706, 732, 736], "ζ = 1/2*": [25, 57, 104, 107, 118, 129, 138, 141, 150, 222, 223, 266, 288, 328, 348, 358, 419, 440, 487, 506, 509, 539, 560, 577, 595, 607, 682, 699, 732, 749], "ζ = 1": [39, 60, 97, 111, 125, 130, 141, 156, 177, 191, 199, 258, 308, 316, 345, 419, 426, 432, 438, 531, 551, 552, 555, 555, 559, 579, 665, 710, 725, 759]}, "(0, 0, ζ)": {"ζ = 0": [0, 0, 0, 97, 118, 122, 157, 158, 185, 230, 245, 271, 272, 285, 349, 367, 399, 464, 489, 500, 511, 515, 560, 577, 618, 630, 691, 706, 732, 736], "ζ = 1/4": [63, 72, 99, 106, 127, 167, 194, 209, 222, 228, 229, 262, 312, 343, 369, 392, 422, 471, 474, 474, 512, 513, 549, 574, 603, 622, 665, 698, 715, 752], "ζ = 1/2": [87, 127, 127, 136, 159, 160, 192, 206, 223, 268, 286, 306, 307, 404, 404, 425, 425, 439, 442, 494, 500, 504, 525, 567, 574, 576, 628, 663, 734, 770]}}, "density_of_states": {"bin_width_cm-1": 40, "percent_of_modes": [0, 2, 9, 9, 7, 7, 5, 5, 3, 5, 6, 5, 7, 6, 8, 3, 3, 5, 5, 0]}, "mean_frequency_cm-1": 381, "mean_frequency_by_element_cm-1": {"Zn": 134, "Pd": 258, "Pt": 168, "O": 499}, "debye_temperature_of_the_mean_frequency_K": 731, "widest_gap_cm-1": 0, "zero_point_energy_meV_per_atom": 70.9, "vibrational_free_energy_meV_per_atom": {"50 K": 71, "100 K": 69, "200 K": 61, "298 K": 45, "600 K": -37, "1000 K": -201}, "vibrational_entropy_J_per_K_mol_atoms": {"50 K": 1.2, "100 K": 4.5, "200 K": 11.8, "298 K": 18.4, "600 K": 33.1, "1000 K": 45.1}, "isochoric_heat_capacity_J_per_K_mol_atoms": {"50 K": 2.8, "100 K": 7.2, "200 K": 14.2, "298 K": 18.4, "600 K": 22.9, "1000 K": 24.2}, "isochoric_specific_heat_at_298_K_J_per_g_K": 0.324, "mean_on_site_force_constant_N_per_m": {"Zn": 79, "Pd": 533, "Pt": 498, "O": 258}, "rms_displacement_along_one_axis_at_298_K_Å": {"Zn": 0.096, "Pd": 0.054, "Pt": 0.055, "O": 0.071}, "rms_displacement_along_one_axis_at_0_K_Å": {"Zn": 0.047, "Pd": 0.029, "Pt": 0.026, "O": 0.051}, "rms_displacement_by_axis_at_298_K_Å": {"Zn": {"a": 0.119, "b": 0.085, "c": 0.078}, "Pd": {"a": 0.051, "b": 0.054, "c": 0.056}, "Pt": {"a": 0.051, "b": 0.05, "c": 0.062}, "O": {"a": 0.068, "b": 0.071, "c": 0.074}}}, "ground_state": {"method": "r²SCAN", "program": "dft", "energy_above_hull_meV_per_atom": 37, "magnetic_order": "none"}, "notes_on_the_results": {"notes": ["The zone's boundary is listed only where a wave doubles the cell. The softest mode there has 73% of its kinetic energy on Pd and 27% on O, and moves the atoms mostly along c.", "The spectrum has no gap wider than 6 cm⁻¹.", "It's calculated as a metal, without LO–TO splitting, so if the real crystal has a gap, the top of each band of modes may be too low.", "The remaining notes are on the crystal's structure and ground state.", "The ground state's bands, in r²SCAN, touch or overlap only slightly, and that functional can close a real gap."]}, "run_times": {"this_property": ["r²SCAN single point (10 atoms, 576 k-points): 19 s on 4 vCPUs (AMD EPYC).", "r²SCAN single point, 72 runs: from 11 s (10 atoms, 576 k-points) to 84 s (40 atoms, 144 k-points) on 16 vCPUs, summing to 51 min.", "phonopy, phonon spectrum and thermal properties from given force constants (10 atoms): 2 s on 4 vCPUs (AMD EPYC).", "phonopy, phonon density of states from given force constants (10 atoms): 2 s on 4 vCPUs (AMD EPYC).", "phonopy, phonon dispersion from given force constants (10 atoms): 2 s on 4 vCPUs (AMD EPYC).", "Together these used 14 vCPU-hours."]}}